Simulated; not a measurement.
{"material": "amorphous SiO₂/largely crystalline HfO₂ with an oxide layer of Sm", "family": "dipole layers between amorphous silica and largely crystalline hafnia", "design": {"dopant": "Sm", "codopant": null, "share": 50}, "added_cations_1e14_per_cm2": {"Sm": 7.26}, "method": "Learned potentials made this structure. NEP89 quenched the two films, and PET-MAD relaxed them, and then, with every mass set to 25 u, melted the middle of the stack at 5000 K, held it at 3200 K for 4.5 ps, cooled it to 1400 K in 9 ps and then to 100 K, and relaxed it. r²SCAN in our DFT code at 500 eV (PAW, Γ point, dipole correction) then relaxed it for up to 12 steps, towards 0.12 eV/Å. Atoms tagged 0 stayed where the potentials put them, and those tagged 2 moved as one body. The undoped stacks' and crystalline oxides' values were calculated beforehand in our DFT code, with the same PAW files. A threshold shift is the vacuum step of a blank, which is the same stack with a layer of HfO₂, less this stack's. The learned potential is poor for open 4f shells, so it melted Y in place of Sm, and only the DFT relaxation tells the two apart. There Sm is trivalent, with its 4f electrons held in the core, so their levels are left out of the gap.", "check_against_measurements": "This method missed its check: for six elements, differences between mean shifts were 0.32 V off, where 0.25 was allowed and predicting no change gives 0.44. That supports a large change's direction, and not its size. The other quantities are unchecked. No measured shift was compared for Sm.", "limits": "There is no silicon channel, gate metal or fixed charge, and the layer was put at the interface by hand. The potentials have no explicit long-range electrostatics. PET-MAD's energies favour large dipoles more than r²SCAN's do, so it probably exaggerates differences between layers. The slab's free faces can set its gap. The melt's height is fixed by an assumed volume for each oxide, which the added thickness mostly repeats.", "note": "This is one small glass. Its step scatters from glass to glass by 0.6 to 1.2 V, depending on the layer, so only the mean of many is a prediction. A state's shares are as our DFT code divides it among the atoms, and another division would give other shares.", "caution": "Some of these results are doubtful; see the notes after them.", "zero_of_the_shifts": "The blank only adds HfO₂ to HfO₂, which should shift nothing, yet its vacuum step lies 0.26 ± 0.05 V from that of the stack with no layer, for an unknown cause. So the zero of these shifts is unsure by about that much, and those from the blank were mostly more negative than the measured ones.", "threshold_shift_of_all_cells_V": {"mean": -0.612, "standard_error": 0.08, "cells": 127, "mean_from_the_stack_with_no_layer": -0.344}, "r2SCAN": {"vacuum_step_hafnia_less_silica_eV": -1.768, "slab_gap_eV": 3.751, "highest_filled_state_shares": {"O": 0.95, "Si": 0.03, "Hf": 0.0, "Sm": 0.02}, "lowest_empty_state_shares": {"O": 0.48, "Si": 0.0, "Hf": 0.37, "Sm": 0.14}, "threshold_shift_V": 1.02, "largest_force_left_eV_per_angstrom": 0.945, "dopants": {"Sm": {"effective_coordination_number": 5.22, "oxygen_bond_angstrom": 2.327, "share_of_its_oxygens_on_Si": 0.44, "share_of_its_oxygens_on_Hf": 0.62}}, "Si_O_Si_bridges": 41, "oxygens_on_one_Si": 14, "O_O_bonds": 0}, "structure_from_the_learned_potentials": {"cell_angstrom": [10.5, 10.5, 29.0], "elements": "O Si Si O Si Si O O O O O O O O Si Si O Si O O Si O Si O O O O O O O O O Si Si Si Si O Si O O O O O O O O O Si Si Si O O Si O Si Si Si O O Si O Si O O O O O O O O Si O O O O Hf O Hf Hf O O Hf O O Hf O O O O O O O O O Hf O O O O Hf Hf O Hf Hf Hf O O Hf O Hf O O Hf Hf Hf O Hf O Hf Hf O Hf O O O O O O O O O O O O Hf O O Hf O O Hf Hf O O O O Sm O Sm Sm Sm O Sm Sm O O O O O O O Sm O Sm", "tags": "00111101010010011110101010000111100000111001111110000100010111100000100121211221211121122222111212121221122221222221121211111112212111122221121211111111111111111111", "positions_angstrom": [[3.792, 8.636, 7.54], [7.759, 6.128, 5.807], [9.903, 1.145, 9.37], [4.778, 10.002, 12.024], [0.072, 8.662, 8.85], [1.65, 6.968, 10.959], [2.529, 9.743, 5.611], [5.352, 5.624, 12.344], [0.84, 8.974, 7.414], [9.58, 7.36, 8.873], [9.82, 1.981, 7.942], [0.315, 0.647, 5.922], [1.168, 8.182, 9.995], [5.934, 2.507, 5.516], [5.158, 8.145, 8.281], [3.376, 0.276, 11.777], [8.269, 1.912, 16.445], [3.091, 1.458, 8.935], [3.226, 1.706, 12.545], [5.305, 6.587, 7.899], [1.91, 3.943, 10.734], [7.894, 6.068, 7.418], [8.041, 2.898, 13.31], [7.062, 10.428, 5.471], [6.472, 2.94, 9.683], [6.581, 5.103, 5.359], [7.075, 1.338, 7.669], [5.059, 8.904, 5.233], [7.426, 7.683, 5.398], [5.199, 8.463, 9.846], [6.958, 8.661, 11.77], [6.344, 0.318, 10.063], [7.956, 3.399, 10.242], [0.003, 4.905, 5.946], [1.467, 10.311, 6.695], [2.9, 5.617, 5.74], [6.392, 8.9, 7.538], [5.436, 4.038, 5.824], [3.238, 4.377, 11.652], [6.53, 2.668, 13.915], [8.751, 1.991, 10.16], [0.161, 3.307, 5.792], [8.515, 2.015, 5.62], [7.885, 3.688, 11.861], [1.402, 5.467, 10.266], [2.512, 2.94, 9.545], [4.444, 5.2, 9.741], [9.226, 7.722, 15.445], [6.112, 1.493, 8.951], [7.073, 1.446, 6.05], [10.377, 5.223, 7.544], [4.625, 1.343, 8.248], [3.629, 8.592, 5.904], [8.623, 4.759, 9.549], [6.535, 8.962, 5.899], [9.963, 1.967, 6.322], [4.356, 5.309, 8.164], [0.816, 3.513, 11.868], [9.2, 5.596, 5.224], [4.185, 5.678, 11.247], [3.263, 0.46, 10.178], [5.894, 9.499, 10.922], [9.689, 10.012, 9.121], [1.372, 5.433, 5.272], [4.016, 4.548, 5.153], [2.956, 5.472, 7.365], [5.168, 4.098, 7.439], [2.117, 0.875, 7.769], [4.987, 10.183, 15.652], [3.246, 7.139, 5.332], [9.157, 5.873, 8.397], [5.986, 7.478, 15.045], [4.308, 7.39, 23.847], [2.496, 8.304, 18.151], [0.811, 10.204, 23.802], [5.977, 10.394, 19.557], [4.516, 8.744, 20.261], [0.81, 3.584, 22.312], [4.311, 8.836, 22.325], [2.995, 5.304, 16.996], [6.062, 4.999, 21.831], [2.584, 2.327, 19.744], [7.949, 3.686, 20.182], [1.506, 0.76, 19.184], [4.309, 3.584, 22.314], [2.114, 9.938, 12.34], [8.766, 9.279, 15.193], [6.062, 10.249, 21.841], [0.809, 4.95, 23.787], [7.808, 10.204, 23.802], [7.812, 4.951, 23.787], [2.56, 4.998, 21.831], [7.797, 1.026, 19.719], [8.949, 6.819, 14.11], [2.595, 9.575, 19.664], [7.807, 2.146, 23.843], [0.516, 4.977, 15.908], [7.807, 7.391, 23.846], [0.287, 6.308, 18.614], [6.059, 6.246, 23.417], [1.707, 6.858, 17.049], [4.308, 2.144, 23.845], [0.81, 8.838, 22.328], [9.71, 0.364, 15.899], [4.434, 4.413, 18.303], [2.561, 2.469, 22.03], [9.56, 7.723, 22.036], [7.81, 8.837, 22.326], [9.559, 10.25, 21.846], [6.227, 7.303, 19.785], [6.059, 7.723, 22.034], [2.559, 10.25, 21.843], [9.559, 6.245, 23.418], [9.558, 1.002, 23.426], [2.559, 6.246, 23.417], [0.649, 9.045, 20.2], [9.588, 4.929, 19.693], [0.81, 2.146, 23.842], [7.477, 2.612, 18.521], [6.059, 0.999, 23.424], [3.99, 0.691, 19.699], [9.524, 3.628, 16.111], [9.127, 3.857, 18.025], [6.078, 3.698, 17.521], [0.746, 3.436, 20.156], [0.495, 2.33, 16.041], [9.774, 10.138, 17.753], [9.559, 2.471, 22.032], [4.314, 10.202, 23.799], [4.007, 2.78, 15.455], [4.311, 4.95, 23.788], [8.078, 6.373, 19.59], [2.863, 3.005, 17.936], [6.029, 1.174, 18.016], [4.928, 8.417, 16.325], [9.56, 4.998, 21.83], [6.058, 2.47, 22.031], [7.808, 3.585, 22.313], [2.56, 7.724, 22.035], [4.218, 3.562, 20.112], [2.224, 3.59, 16.02], [2.56, 1.001, 23.425], [7.597, 8.906, 20.17], [0.81, 7.39, 23.846], [8.67, 7.212, 16.847], [0.611, 1.159, 10.413], [6.906, 7.109, 13.216], [1.022, 7.025, 12.481], [1.773, 8.705, 14.091], [0.649, 1.3, 12.546], [9.322, 8.034, 18.707], [5.96, 8.709, 18.197], [5.813, 1.613, 15.903], [0.366, 5.195, 13.547], [3.064, 7.813, 15.643], [2.317, 4.31, 14.157], [4.968, 6.197, 18.825], [0.415, 7.704, 15.608], [8.87, 4.046, 14.23], [0.702, 0.016, 14.601], [9.076, 1.65, 13.39], [9.945, 0.546, 19.835], [3.271, 7.022, 11.247], [4.278, 3.422, 13.391]]}, "structure_after_r2SCAN": {"cell_angstrom": [10.5, 10.5, 29.0], "elements": "O Si Si O Si Si O O O O O O O O Si Si O Si O O Si O Si O O O O O O O O O Si Si Si Si O Si O O O O O O O O O Si Si Si O O Si O Si Si Si O O Si O Si O O O O O O O O Si O O O O Hf O Hf Hf O O Hf O O Hf O O O O O O O O O Hf O O O O Hf Hf O Hf Hf Hf O O Hf O Hf O O Hf Hf Hf O Hf O Hf Hf O Hf O O O O O O O O O O O O Hf O O Hf O O Hf Hf O O O O Sm O Sm Sm Sm O Sm Sm O O O O O O O Sm O Sm", "tags": "00111101010010011110101010000111100000111001111110000100010111100000100121211221211121122222111212121221122221222221121211111112212111122221121211111111111111111111", "positions_angstrom": [[3.792, 8.636, 7.54], [7.759, 6.128, 5.807], [9.895, 1.129, 9.357], [4.782, 9.987, 11.994], [0.035, 8.686, 8.825], [1.622, 6.996, 10.826], [2.529, 9.743, 5.611], [5.164, 5.484, 12.295], [0.84, 8.974, 7.414], [9.568, 7.36, 8.88], [9.82, 1.981, 7.942], [0.315, 0.647, 5.922], [1.13, 8.271, 9.973], [5.934, 2.507, 5.516], [5.158, 8.145, 8.281], [3.362, 0.187, 11.633], [7.938, 1.613, 16.145], [3.091, 1.45, 8.903], [3.24, 1.668, 12.269], [5.305, 6.587, 7.899], [1.767, 4.025, 10.472], [7.894, 6.068, 7.418], [7.716, 2.92, 13.242], [7.062, 10.428, 5.471], [6.468, 2.936, 9.635], [6.581, 5.103, 5.359], [7.075, 1.338, 7.669], [5.059, 8.904, 5.233], [7.426, 7.683, 5.398], [5.213, 8.46, 9.841], [6.968, 8.675, 11.756], [6.352, 0.323, 10.054], [7.949, 3.381, 10.184], [0.003, 4.905, 5.946], [1.467, 10.311, 6.695], [2.9, 5.617, 5.74], [6.392, 8.9, 7.538], [5.436, 4.038, 5.824], [2.931, 4.474, 11.611], [6.242, 2.251, 13.586], [8.745, 1.973, 10.164], [0.161, 3.307, 5.792], [8.515, 2.015, 5.62], [7.784, 3.704, 11.791], [1.411, 5.575, 9.972], [2.516, 2.951, 9.449], [4.415, 5.094, 9.734], [9.094, 7.64, 15.171], [6.102, 1.484, 8.936], [7.073, 1.446, 6.05], [10.377, 5.223, 7.544], [4.625, 1.343, 8.248], [3.629, 8.592, 5.904], [8.627, 4.749, 9.533], [6.535, 8.962, 5.899], [9.963, 1.967, 6.322], [4.356, 5.309, 8.164], [0.512, 3.604, 11.385], [9.2, 5.596, 5.224], [4.033, 5.647, 11.184], [3.253, 0.334, 10.045], [5.916, 9.498, 10.9], [9.616, 10.014, 9.067], [1.372, 5.433, 5.272], [4.016, 4.548, 5.153], [2.956, 5.472, 7.365], [5.168, 4.098, 7.439], [2.117, 0.875, 7.769], [3.944, 9.368, 15.302], [3.246, 7.139, 5.332], [9.157, 5.873, 8.397], [5.698, 7.108, 14.948], [4.016, 6.877, 23.429], [2.315, 7.775, 17.69], [0.518, 9.691, 23.384], [5.729, 9.972, 19.15], [4.183, 8.154, 19.856], [0.518, 3.072, 21.894], [4.018, 8.323, 21.907], [2.499, 4.711, 16.811], [5.77, 4.486, 21.413], [2.392, 1.711, 19.342], [7.716, 3.11, 19.756], [1.347, 0.175, 18.615], [4.017, 3.071, 21.896], [2.126, 9.903, 12.28], [8.52, 9.149, 14.864], [5.77, 9.736, 21.423], [0.517, 4.437, 23.369], [7.515, 9.691, 23.384], [7.52, 4.438, 23.369], [2.268, 4.485, 21.413], [7.459, 0.582, 19.238], [8.94, 6.754, 13.807], [2.312, 9.034, 19.223], [7.515, 1.633, 23.425], [0.19, 4.699, 15.558], [7.515, 6.878, 23.428], [-0.064, 5.882, 18.334], [5.767, 5.733, 22.999], [1.282, 6.313, 16.703], [4.016, 1.631, 23.427], [0.518, 8.325, 21.91], [9.476, 0.204, 15.688], [4.074, 3.992, 17.963], [2.268, 1.957, 21.612], [9.268, 7.21, 21.618], [7.518, 8.324, 21.908], [9.266, 9.737, 21.428], [5.802, 6.921, 19.303], [5.767, 7.21, 21.616], [2.267, 9.738, 21.425], [9.267, 5.732, 22.999], [9.266, 0.49, 23.008], [2.267, 5.733, 22.999], [0.442, 8.523, 19.809], [9.049, 4.632, 19.283], [0.518, 1.633, 23.424], [7.098, 2.168, 17.969], [5.767, 0.486, 23.006], [3.793, 0.166, 19.41], [9.117, 3.38, 15.729], [8.56, 3.738, 17.526], [5.696, 3.296, 17.236], [0.482, 2.573, 19.769], [0.105, 2.045, 16.1], [9.446, 9.939, 17.494], [9.266, 1.958, 21.614], [4.021, 9.689, 23.381], [3.704, 2.392, 15.194], [4.019, 4.437, 23.37], [7.656, 5.966, 19.232], [2.727, 2.386, 17.561], [5.688, 0.658, 17.485], [4.406, 7.647, 16.2], [9.268, 4.485, 21.412], [5.766, 1.958, 21.613], [7.516, 3.072, 21.895], [2.268, 7.211, 21.617], [3.918, 3.141, 19.74], [1.819, 3.069, 15.797], [2.267, 0.488, 23.007], [7.21, 8.433, 19.772], [0.518, 6.877, 23.428], [8.456, 7.055, 16.506], [0.628, 1.102, 10.356], [6.788, 6.95, 13.101], [1.029, 6.906, 12.339], [1.935, 8.707, 14.147], [0.754, 1.441, 12.553], [9.065, 7.828, 18.466], [5.639, 8.374, 17.8], [5.191, 0.767, 15.369], [0.017, 5.069, 13.174], [2.773, 6.83, 15.311], [1.63, 3.332, 13.806], [4.679, 5.913, 18.023], [0.235, 7.666, 15.47], [8.044, 4.239, 14.225], [0.569, -0.041, 14.495], [9.084, 2.01, 13.572], [9.756, 0.558, 19.546], [3.254, 7.063, 11.083], [4.119, 3.373, 13.261]]}, "notes_on_the_results": {"known_limit": "Where our DFT code holds a lanthanide's 4f shell in the core, it uses pslibrary's PAW files with an added f projector. That projector was set by agreement with VASP, so a repeat in VASP isn't wholly independent. "}, "run_times": ["melt and quench of 2 cells with the learned potential PET-MAD, 64 runs (164 atoms): 2,172 to 5,386 s each on 4 vCPUs (AMD EPYC, Intel Xeon).", "r²SCAN relaxation in our DFT code, 128 runs (164 atoms): 154 to 1,190 s each on 16 vCPUs (AMD EPYC, Intel Xeon).", "HSE06 single point in our DFT code, 4 runs (164 atoms): 457 to 624 s each on 16 vCPUs (AMD EPYC)."]}